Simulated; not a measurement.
{"material": "amorphous Si₅₀N₃₅H₁₅ at 2.273 g/cm³", "nominal_atomic_percent": {"H": 15.0, "N": 35.0, "Si": 50.0}, "how_its_cells_were_made": "Learned potentials (NEPs) cooled 6 melts of about 112 atoms (starting temperature 3500 to 3900 K) at 7.7 to 120 K/ps, at the stated density. Of several coolings of each, the amorphous one of lowest energy was annealed by the learned potential PET-MAD. The amorphous ones were 6 from NEP89. VASP, in r²SCAN+rVV10 without spin, then relaxed each glass's atoms at 0 K. Springs hindered gas molecules from forming while it was hot. The density is an input. So fast a quench leaves far more dangling bonds than a real film has, and the composition may really crystallise or unmix.", "cell": "Number 4 of 6. One cell's values scatter about the glass's.", "atoms_in_the_cell": {"H": 16, "N": 40, "Si": 56}, "structure": {"method": "A learned potential's quench, last relaxed in r²SCAN+rVV10 by our DFT code.", "cubic_cell_side_angstrom": 11.623, "positions_angstrom": {"H": [[1.95, 2.86, 3.39], [3.11, 8.57, 9.29], [1.55, 10.56, 9.11], [2.16, 0.58, 7.39], [10.34, 8.26, 1.85], [4.15, 0.86, 8.81], [10.73, 6.21, 1.88], [6.82, 8.42, 11.04], [2.7, 6.91, 2.45], [1.77, 3.75, 11.35], [1.62, 10.68, 11.28], [3.69, 1.9, 1.59], [2.67, 2.28, 7.85], [3.54, 5.78, 8.92], [5.26, 11.58, 11.35], [5.97, 4.65, 11.0]], "N": [[2.93, 7.34, 7.01], [10.84, 9.18, 5.58], [6.89, 7.62, 5.87], [8.15, 9.42, 4.7], [8.56, 4.34, 6.48], [8.32, 4.65, 9.47], [1.81, 4.67, 7.29], [7.58, 0.79, 7.96], [10.56, 7.59, 7.74], [9.78, 2.43, 8.33], [8.95, 4.58, 3.65], [9.75, 8.01, 1.06], [6.1, 5.34, 7.32], [5.92, 2.81, 6.55], [8.83, 9.86, 7.37], [1.16, 6.6, 9.23], [5.4, 8.03, 8.24], [7.79, 7.38, 8.83], [10.16, 6.59, 10.3], [9.55, 6.73, 5.21], [6.43, 4.75, 4.54], [10.8, 4.88, 8.11], [9.61, 9.13, 10.06], [4.68, 6.33, 0.83], [5.3, 2.34, 3.64], [6.19, 10.42, 6.6], [9.09, 0.28, 10.3], [3.45, 3.27, 5.5], [11.22, 4.48, 5.42], [7.76, 7.04, 3.06], [3.85, 4.67, 3.1], [3.47, 10.06, 7.3], [4.27, 0.55, 5.52], [6.0, 3.07, 9.15], [0.61, 8.27, 11.43], [6.47, 4.67, 2.04], [7.63, 6.44, 0.16], [7.06, 10.08, 9.38], [0.78, 6.9, 5.26], [4.9, 0.68, 8.16]], "Si": [[9.29, 8.55, 8.43], [6.87, 4.31, 6.12], [6.18, 1.76, 8.03], [8.63, 1.49, 9.15], [5.4, 11.05, 1.12], [9.96, 1.49, 3.3], [9.45, 10.17, 5.71], [7.58, 10.0, 1.09], [6.37, 8.5, 9.63], [9.29, 4.08, 8.12], [1.0, 11.47, 4.31], [1.41, 9.62, 0.69], [4.77, 2.17, 5.28], [3.06, 3.53, 7.16], [2.17, 7.98, 5.55], [8.09, 7.68, 1.42], [3.73, 9.31, 1.5], [11.28, 1.74, 7.57], [8.21, 7.67, 4.66], [9.63, 3.56, 2.4], [6.44, 9.27, 5.34], [5.42, 4.04, 3.28], [3.78, 8.51, 7.97], [3.4, 11.45, 4.15], [5.17, 4.09, 8.01], [4.11, 7.67, 11.37], [0.73, 5.35, 4.42], [2.33, 6.12, 8.08], [7.39, 10.71, 7.82], [1.85, 10.79, 7.68], [0.07, 10.49, 2.39], [3.37, 5.72, 1.8], [6.54, 7.01, 7.44], [8.4, 10.32, 10.52], [11.52, 4.98, 2.16], [2.62, 3.98, 4.13], [9.54, 1.11, 0.15], [6.17, 5.53, 0.56], [9.42, 11.2, 2.15], [1.57, 5.0, 0.53], [11.11, 6.38, 8.86], [8.11, 2.73, 0.77], [10.52, 8.08, 11.15], [7.48, 5.34, 3.27], [1.71, 6.99, 10.89], [4.02, 9.12, 4.0], [0.2, 4.01, 7.01], [8.45, 6.21, 10.18], [9.59, 4.96, 5.19], [0.82, 9.83, 5.86], [11.45, 1.02, 1.45], [10.65, 0.77, 5.41], [7.49, 3.25, 10.15], [4.54, 1.13, 2.55], [10.88, 7.53, 5.98], [4.65, 11.19, 6.87]]}}, "density": {"method": "It's an input.", "g_per_cm3": 2.27}, "pressure": {"method": "The static pressure at that density, in r²SCAN+rVV10 by our DFT code.", "known_error": "It was within 1.5 GPa of VASP's in 19 films. It depends on the quench, and isn't a prediction of a deposited film's stress.", "gpa": -1.9}, "thermal_conductivity": {"method": "Calculated by the harmonic theory of Allen and Feldman, in r²SCAN+rVV10 without spin, by our plane-wave PAW DFT code. That relaxed the cell's atoms again at its volume, to 0.003 eV/Å, and found its force constants by perturbation theory, at 500 eV and the k-point (¼, ¼, ¼). They were interpolated to 4×4×4 wavevectors, with the long-ranged forces of the Born charges. A mode's diffusivity sums its couplings to the others by the heat flux, and we gave that sum's delta function a Gaussian's standard deviation of 1.5 meV, which is four spacings of the lower half of the modes. The modes have Bose–Einstein statistics, and the structure is frozen at every temperature. Anharmonicity, the long free paths of sound waves, any electrons' heat and a film's interfaces are left out.", "known_error": "It failed its check, and can read far too low. For 17 films of silicon nitride, silicon and carbon at room temperature, it gave a median 0.7 of the measured value, and 0.4 to 1.0 for eight in ten. It told them apart no better than one constant does. Hydrogenated silicon came out at a third of the measured value, and a bulk diamond-like carbon at under a tenth. Three carbon films read 0.8 to 1.5 at room temperature, and 0.4 to 0.9 at 100 K.", "cautions": ["Some of these results are doubtful; see the notes after them."], "at_300_k_w_per_m_k": 0.764, "along_x_y_and_z_at_300_k_w_per_m_k": [0.787, 0.8, 0.705], "by_temperature_w_per_m_k": {"100 K": 0.352, "150 K": 0.514, "200 K": 0.627, "250 K": 0.706, "300 K": 0.764, "400 K": 0.839, "500 K": 0.884, "600 K": 0.912}, "notes_on_the_results": {"cautions": ["In this cell, halving or doubling the Gaussian changes the value at 100 K by 12%."]}}, "dielectric_response": {"method": "Perturbation theory in r²SCAN+rVV10 by our DFT code, on a shifted 2×2×2 mesh, with the ions' part from the harmonic modes at Γ. One soft mode can dominate that part in a cell.", "known_error": "These weren't checked against measurements, and defect levels in a quenched cell's gap can inflate them. In 16 cells the electronic constant was a median 7% above that of a method in VASP, and the static one 11%.", "electronic_dielectric_constant": 6.0, "static_dielectric_constant": 10.0, "mean_born_charges_e": {"H": -0.43, "N": -2.74, "Si": 2.08}}, "run_times": ["r²SCAN+rVV10 relaxation, perturbation theory with a field and Allen–Feldman sums in our DFT code (112 atoms): 903 s on 16 vCPUs (AMD EPYC)."]}